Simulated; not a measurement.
{"formula": "BaRu2Ge2", "space_group": "Fddd", "property": "dilute substitutional solute", "of": {"solute": "P"}, "method": {"name": "r²SCAN supercell, relaxed in a fixed cell and corrected for its strain", "program": "dft", "known_error": "In pure non-magnetic metals, plain r²SCAN missed 22 measured heats of solution by 0.13 eV on average and up to 0.5, 32 changes of volume by 0.6 Å³ and up to 3.8, with transition metals' the worst, and 18 bindings with a vacancy by 0.07 eV and up to 0.2, and all three heats at saturation were 0.3 to 0.7 eV too high; no compound was checked."}, "notes": ["One atom of P took the place of one of Ge or Ru or Ba in a supercell of 60 atoms that repeats every 10.6 Å, and the atoms were relaxed in the fixed cell. Each of three unlike sites was calculated."], "values": {"replaces": "Ge", "heat_of_solution_from_its_element_eV": -2.63, "chemical_potential_of_the_replaced_atom_for_that_heat_from_its_element_eV": -1.17, "heat_of_solution_at_saturation_eV": -0.1, "change_of_volume_Å3_per_solute_atom": -6.2}, "structure": {"origin_choice": 2, "cell": {"a": 6.479, "b": 10.573, "c": 12.61}, "sites": [["Ba", "8a", 0.125, 0.125, 0.125], ["Ru", "16g", 0.125, 0.125, 0.5012], ["Ge", "16f", 0.125, 0.4487, 0.125]], "relaxed_in": "r²SCAN", "starting_structure": "a calculated one from the Materials Project"}, "ground_state": {"method": "r²SCAN", "program": "dft", "energy_above_hull_meV_per_atom": 0, "magnetic_order": "none"}, "notes_on_the_results": {"notes": ["Its heat of solution on Ge is −2.63 eV, counted from black P (space group Cmce; measured enthalpies usually start from red P or else from white P, which lies higher), so dissolving it gives off heat. That is for the growth of the host that favours the solute most, with a chemical potential, counted from the element at 0 K, of −1.17 eV for Ge, in equilibrium with elemental Ru and solid BaRuGe from OQMD. The heat would be 0.79 eV on Ru and 1.85 eV on Ba, in the growth that favours each. So those differences needn't be site preferences. The P prefers the site of Ge to that of Ru by 3.82 eV where the host is grown poorest in Ge, the site of Ge to that of Ru by 2.53 eV where it is poorest in Ru, and the site of Ge to that of Ru by 3.20 eV where it is poorest in Ba. At saturation the heat on Ge is −0.10 eV, with chemical potentials, counted from the elements at 0 K, of −1.64 eV for P and −0.28 eV for Ge, in equilibrium with solid BaRu₂P₂ from the Materials Project. With little or no cost even then, it may dissolve far beyond the dilute limit, or form a compound that isn't listed.", "With the P on Ge, relaxing moves the nearest atoms: 4 Ru by 0.12 Å inwards on average. The P ends 0.04 Å off the site, and as nearest neighbours has 4 Ru at 2.29 Å. By the cell's stress and the host's bulk modulus, each atom of P would shrink the crystal by 6.2 Å³, or 29% of a mean atom's volume. This state has no moments, and no run started with one on the solute.", "On Ru the P would change the volume by +6.7 Å³, and has 4 Ge at 2.30 to 2.81 Å and 1 Ru at 2.69 Å. On Ba it would change the volume by −4.1 Å³, ends 1.52 Å off the site, and has 3 Ru at 2.39 to 2.43 Å and 1 Ge at 2.49 Å.", "No site between the atoms was calculated. Each cell was relaxed again after the P had been pushed 0.3 Å off its place, so that no symmetry could hold it. That lowered the cell's energy by 0.09 eV for the lone P on Ru and 2.03 eV for the lone P on Ba, and the results above are for those forms. A lower form may still have been missed. Zero-point motion and the entropy of vibrations are left out."]}, "run_times": {"this_property": ["Choice of a supercell: 2 s on 16 vCPUs (AMD EPYC).", "r²SCAN single point, 13 runs: from 46 s (10 atoms, 720 k-points) to 7.3 min (60 atoms, 120 k-points) on 16 vCPUs (AMD EPYC), summing to 33 min.", "r²SCAN relaxation in a fixed cell, 11 runs (60 atoms, 16 k-points): from 37 s (4 steps) to 2.1 min (10 steps) on 16 vCPUs (AMD EPYC), summing to 12 min.", "Together these used 12 vCPU-hours.", "Its runs, timed or not, include those on the perfect crystal, but not any shared ones behind its elements' energies and its competing phases."]}}